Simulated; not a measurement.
{"fragment": "C2", "formula": "C2", "face": "η₂-CuAl(001)", "about": "Part of a network of reactions for the thermal atomic layer deposition of CuAl on itself. The slab was cut from the crystal at rev-vdW-DF2's lattice (a = 12.064, b = 4.085, c = 6.914 Å), and is 11.3 Å thick, with its lowest 70% of atoms held and Al and Cu outermost. That cell is monoclinic, with β = 124.9°. In rev-vdW-DF2 it had the lowest surface energy of 43 endings of 6 low-index faces that aren't polar, each in its smallest cell, at chemical potentials midway between those of the film's equilibria with its two neighbouring solids. In rev-vdW-DF2's tests of this slab with Cl, CO and an adatom, a finer k-mesh than the energies' moved an energy of adsorption by up to 0.02 eV (1.6%), a wider cell (where the site was the same) by 0.01 eV (1.1%), and more held layers by 0.05 eV (3.6%), where the percentages are of those energies' mean size. The film is taken to be this form of the crystal, though it may grow in another, or be amorphous.", "method": "Plane-wave PAW DFT. rev-vdW-DF2 made the structures and vibrations, from starts that learned potentials proposed, and r²SCAN+rVV10, optB88-vdW and RPBE are single points on those structures. optB88-vdW is close kin to rev-vdW-DF2, so their agreement shows little, and RPBE has no dispersion, so it binds large fragments too weakly. A star marks what is adsorbed. Each fragment is alone in its cell on a clean face, where a film that grows is crowded and rough. Energies are electronic, with no zero-point energy unless they say so. The slab is Al60Cu55, with its lowest 80 atoms held, in a cell of 1.23 nm² by 25 Å, with a dipole correction. Its k-mesh is 2×2 shifted for structures and 3×3 shifted for energies, which are extrapolated from a Gaussian smearing of 0.2 eV. Each energy had a search for lower electronic states. rev-vdW-DF2's also tested for a magnet, and the other methods have spin only where it found one. Free molecules and solids were relaxed in rev-vdW-DF2 too, in cells and meshes of their own, and each method has one cutoff for them and the slab. Atoms count as bonded within 1.22 times the sum of their covalent radii plus 0.1 Å, and hollows of different stacking aren't told apart. Wavenumbers are with the slab held still, so by the reduced mass the stretch of a bond to one of its atoms is too low, by up to about half where that atom is much the lighter.", "search": "The learned potential PET-MAD relaxed 40 starts, which were made by docking it at random sites. It then tried 16 changes to the lowest. Another learned potential relaxed 48 more starts. DFT relaxed 5 of the proposed structures.", "known_errors": ["Against 9 binding energies of H, O and small molecules on Ru, Rh and Ir, derived from measurements, the mean absolute error was 0.33 eV (29% of the mean size) in rev-vdW-DF2, 0.49 (43%) in r²SCAN+rVV10, 0.33 (29%) in optB88-vdW and 0.29 (25%) in RPBE. In rev-vdW-DF2, all of them were too strong. RPBE's error is mostly that of NH₃ and two alkanes, which it binds too weakly or not at all. In rev-vdW-DF2, 7 differences between them of over 0.2 eV (0.61 on average) were 25% off, and 100% had the right sign. So rev-vdW-DF2 missed our pass mark (0.2 eV and 25%, with differences under 50% off and 85% right in sign). Trends between faces are barely tested. No measured case had a halogen, a precursor or a large ligand, or was on Mo or a compound.", "No measured case had B, Si, P, a bare cluster or a C–C scission, and the error in an energy of formation grows with each atom.", "A random 75 early fragments were searched again, about three times as hard and from another seed. In rev-vdW-DF2 that found a state over 0.1 eV lower (3% of a mean formation energy) in 6 of them, by at most 0.8 eV. The larger ones among them had had about 50 to 65 starts on PET-MAD, where later ones have 112."], "formation_energy_eV": {"reaction": "2 CH4(g) → C2* + 4 H2(g)", "rev-vdW-DF2": 4.08, "r²SCAN+rVV10": 4.35, "optB88-vdW": 3.93, "RPBE": 4.58, "range": "0.65 eV, 15% of their mean size (0.42 eV without RPBE)", "signs": "agree"}, "formation_energy_per_atom_eV": {"rev-vdW-DF2": 2.04, "r²SCAN+rVV10": 2.17, "optB88-vdW": 1.97, "RPBE": 2.29}, "in_rev-vdW-DF2": {"bonded": "C to 1 Al and 1 Cu (×2)", "bonds_to_the_slab_Å": {"C1–Al(s)": [1.95], "C1–Cu(s)": [2.2], "C2–Al(s)": [1.94], "C2–Cu(s)": [2.2]}, "own_bonds_Å": {"C1–C2": 1.27}, "bader_charge_e": -1.65, "bader_charges_e": {"C1": -0.83, "C2": -0.83}, "work_function_eV": {"clean": 4.09, "with_it": 4.28}, "d_band_centre_of_the_bonded_atoms_when_clean_eV": -3.45, "largest_move_of_a_slab_atom_Å": 0.26, "wavenumbers_cm-1": "179 246 321 342 522 1788", "poses_and_their_eV_above_it_on_the_structures_mesh": [["C to 1 Al and 1 Cu (×2)", 0.0], ["C to 2 Al and 1 Cu; C to 1 Al and 2 Cu", 0.05], ["C to 2 Al and 1 Cu; C to 1 Al", 0.13], ["C to 2 Al and 1 Cu; C to 1 Al", 0.16], ["C to 1 Al and 1 Cu (×2)", 0.21]], "structure_Å": "C1 0.00 0.00 1.30; C2 -1.09 0.65 1.30; Cu(s) -1.39 -1.11 0.00; Al(s) 1.27 -0.96 0.18; Al(s) -2.55 1.30 0.18"}, "run_times": ["a search for a fragment's poses with the learned potential PET-MAD (117 atoms): 153 s on 16 vCPUs (Intel Xeon).", "relaxations with a learned potential, and not DFT (117 atoms): 6 s on one shared H100.", "rev-vdW-DF2 relaxation of a slab, 6 runs (115 to 117 atoms): 74 to 154 s each on 16 vCPUs (AMD EPYC, Intel Xeon).", "rev-vdW-DF2 single point on a slab, with a search for lower electronic states, 4 runs (115 to 117 atoms): 31 to 1,240 s each on 16 vCPUs (AMD EPYC, Intel Xeon).", "r²SCAN+rVV10 single point on a slab, with a search for lower electronic states, 2 runs (115 to 117 atoms): 400 to 564 s each on 16 vCPUs (Intel Xeon).", "optB88-vdW single point on a slab, with a search for lower electronic states, 2 runs (115 to 117 atoms): 45 to 79 s each on 16 vCPUs (AMD EPYC).", "RPBE single point on a slab, with a search for lower electronic states, 2 runs (115 to 117 atoms): 39 to 65 s each on 16 vCPUs (AMD EPYC).", "rev-vdW-DF2 force constants of an adsorbate by finite differences in the DFT code (117 atoms): 808 s on 16 vCPUs (Intel Xeon)."]}